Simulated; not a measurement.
{"formula": "Cu2ZnSnS4", "space_group": "I-4", "property": "the gap and the moments in a hybrid functional", "method": {"name": "a hybrid functional, starting from the crystal as relaxed in r²SCAN", "program": "dft", "settings": {"hybrid": "B3LYP"}, "run_in": "B3LYP", "as_run": ["The DFT code calculated the crystal as relaxed in r²SCAN, with no atom moved, in B3LYP, which has 20% exact exchange at every range, with parameters fitted to molecules."], "in_general": "Bands and any moments are made self-consistent in the hybrid from the ground state's magnetic order, with atoms held and without spin–orbit coupling. The less a crystal screens, the more exact exchange it needs. In our tests against 125 nonmagnetic solids' measured gaps, HSE06 was mostly nearer where PBE0 gave under 5 eV, which averaged 0.5 too wide. PBE0 was nearer above. Beyond 6.5 eV both fell short. The DFT code gives the levels and the moments, and our own scripts find the band edges among them."}, "notes": ["The DFT code calculated the crystal as relaxed in r²SCAN, with no atom moved, in B3LYP, which has 20% exact exchange at every range, with parameters fitted to molecules."], "structure": {"cell": {"a": 5.414, "c": 10.823}, "sites": [["Cu", "2a", 0, 0, 0], ["Cu", "2c", 0, 0.5, 0.25], ["Zn", "2b", 0, 0, 0.5], ["Sn", "2d", 0, 0.5, 0.75], ["S", "8g", 0.2422, 0.2642, 0.3791]], "relaxed_in": "r²SCAN", "starting_structure": "a measured one from the Crystallography Open Database"}, "values": {"band_gap_by_B3LYP_in_eV": 1.57}, "notes_on_the_results": {"notes": ["Band gap (B3LYP): 1.57 eV, direct, at Γ. r²SCAN's own gap is 0.48 eV, and direct."]}, "run_times": {"this_calculation": ["B3LYP single point (8 atoms, 5×5×5 k-mesh): 15 s on 16 vCPUs (AMD EPYC).", "B3LYP single point with band energies (8 atoms, 5×5×5 k-mesh, bands at 1 k-point): 47 s on 16 vCPUs (Intel Xeon).", "Together these used 17 vCPU-minutes."]}}